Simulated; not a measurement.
{"series": "Capture at the levels of As_N–Zn_Ga in wurtzite GaN", "what_changes": "the charge", "about": "These values are gathered from the members' own records, and the series may have further members that aren't given here. A pair of members is compared in the methods that have both. The methods disagree on it if two put it in opposite orders, each by more than any stated margin, and it's otherwise too close to tell if one is within that margin. Signs are counted likewise. A percentage is null where the mean size is within the margin. Agreement between methods doesn't show that they're right.", "quantities": [{"quantity": "the level above the valence band, in eV", "methods_and_checks": ["DFT, in supercells of 120 to 224 sites, with the screened hybrid HSE06, r²SCAN with 1/ε∞ of exact exchange (DD-r²SCAN), the middle-range hybrid HISS and plain r²SCAN. Each has its own band edges and its own curves, along the line between the two charges' minima. A small v is a vacancy. HSE06's levels passed their lab check, missing 55 measured ones, mostly in Si, Ge and GaN, by 0.13 eV on average (10% of the gap), while HISS's and r²SCAN's failed it. HSE06's differences within a host missed by 0.14 eV, nearly their own mean size, its only three in oxides were about 0.4 eV too shallow, and no gate oxide or silicon nitride was checked."], "members": [{"member": "(+3/+2)", "note": "+2 is never the stable charge. Its own record has further notes. In As_N–Zn_Ga(+3), As has left its site. It's outside the gap in r²SCAN. The search for starts, in HSE06 or r²SCAN, met a state well under its own lowest As_N–Zn_Ga(+3), at this charge or another, in which the host had rearranged further or another defect had formed. That state wasn't taken as a start.", "HSE06": 0.24, "DD-r²SCAN": 0.34, "HISS": 0.55, "r²SCAN": -0.48}, {"member": "(+1/0)", "note": "Its own record has further notes.", "HSE06": 0.43, "DD-r²SCAN": 0.54, "HISS": 0.54, "r²SCAN": 0.13}, {"member": "(0/-1)", "HSE06": 1.45, "DD-r²SCAN": 1.67, "HISS": 1.74, "r²SCAN": 1.04}], "agreement": {"margin": 0.03, "all methods": {"on_each_pair's_order": {"disagree": 0}}, "DD-r²SCAN against HSE06": {"on_each_member's_sign": {"disagree": 0}, "on_each_pair's_order": {"disagree": 0}, "mean_difference": 0.143, "mean_absolute_difference_as_percent_of_the_mean_size": 20.3, "mean_absolute_difference_in_changes_between_members_as_percent_of_their_mean_size": 9.9}, "HISS against HSE06": {"on_each_member's_sign": {"disagree": 0}, "on_each_pair's_order": {"disagree": 0}, "mean_difference": 0.237, "mean_absolute_difference_as_percent_of_the_mean_size": 33.5, "mean_absolute_difference_in_changes_between_members_as_percent_of_their_mean_size": 16.5}, "r²SCAN against HSE06": {"on_each_pair's_order": {"disagree": 0}, "mean_difference": -0.477, "mean_absolute_difference_as_percent_of_the_mean_size": 67.5, "mean_absolute_difference_in_changes_between_members_as_percent_of_their_mean_size": 34.7}}}, {"quantity": "the mean of the two charges' relaxation energies, in eV", "methods_and_checks": ["DFT, in supercells of 120 to 224 sites, with the screened hybrid HSE06, r²SCAN with 1/ε∞ of exact exchange (DD-r²SCAN), the middle-range hybrid HISS and plain r²SCAN. Each has its own band edges and its own curves, along the line between the two charges' minima. A small v is a vacancy. These missed their lab check: 20 in HSE06, mostly in GaN, were too large by 0.17 eV on average (53% of their mean), as an offset and not a factor, though changes within a host were good to 28%."], "members": [{"member": "(+3/+2)", "note": "+2 is never the stable charge. Its own record has further notes. In As_N–Zn_Ga(+3), As has left its site. r²SCAN's rests on an extended curve.", "HSE06": 1.4, "DD-r²SCAN": 1.43, "HISS": 1.62, "r²SCAN": 1.16}, {"member": "(+1/0)", "note": "Its own record has further notes.", "DD-r²SCAN": 0.32, "HISS": 0.38, "r²SCAN": 0.25}, {"member": "(0/-1)", "HSE06": 0.45, "DD-r²SCAN": 0.46, "HISS": 0.52, "r²SCAN": 0.39}]}, {"quantity": "the classical barrier to capturing a hole, in eV, where the level is in the gap and the curves give one under 2.5", "methods_and_checks": ["DFT, in supercells of 120 to 224 sites, with the screened hybrid HSE06, r²SCAN with 1/ε∞ of exact exchange (DD-r²SCAN), the middle-range hybrid HISS and plain r²SCAN. Each has its own band edges and its own curves, along the line between the two charges' minima. A small v is a vacancy. These missed their lab check: half of 16 in HSE06 were 0.12 to 2.3 eV where the measured activation energy is under 0.09, so a high one doesn't show that the real capture is slow."], "members": [{"member": "(+3/+2)", "note": "+2 is never the stable charge. Its own record has further notes. In As_N–Zn_Ga(+3), As has left its site."}, {"member": "(+1/0)", "note": "Its own record has further notes.", "HSE06": 0.01, "DD-r²SCAN": 0.05, "HISS": 0.02, "r²SCAN": 0.01}, {"member": "(0/-1)", "note": "r²SCAN's rests on an extended curve."}]}]}